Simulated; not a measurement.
{"subject": "A step of wet etching: the Si–O bond of Si(OSiH₃)₂(NH₂)–OSiH₃, attacked in water by water, with 3 further water molecules", "context": "The cluster is a free molecule that stands for one site of silicon oxynitride, with no lattice to hold it. The etchant is met in rinses and every aqueous bath. Clusters and etchants are crossed systematically, so this needn't be a workable etch, and one step's rate isn't a film's etch rate.", "cluster_smiles": "N[Si:1](O[SiH3])(O[SiH3])[O:2][SiH3]", "etchant_smiles": "[OH2:3]", "numbered_atoms": "1 is the centre, 2 leaves it, and 3 or an atom like it attacks. Protons on N, O, S and halogens are free to move, so the names are of the starting forms.", "total_charge": 0, "method": {"search": "A learned potential (OrbMol-v2), with a correction for the solvent that we fitted to DFT, searched at random for the complexes, intermediates and saddles, with protons passing directly or by way of the other molecules. It kept only paths on which the named etchant breaks the named bond, though a water may bind the centre too, and which leave the cluster's other bonds whole. So an attack by another of the molecules, on another bond or on a capping group may be faster. Most of that search ran on a quicker network that we taught to copy the potential, which then refined the lowest. All structures are closed shells, so no path by way of radicals, or of the solid's own electrons and holes, was searched.", "structures_and_vibrations": "B3LYP-D4 in PySCF, in a C-PCM continuum of water with SMD's radii (but at least 2 Å for metals), then converged the lowest candidates, followed each saddle downhill to both its ends by relaxations in short steps, and gave the vibrations, by differences of its forces. Its basis is def2-SVP on H to F, and def2-TZVP on heavier atoms without the main groups' f functions, with diffuse functions on N, chalcogens and halogens. Every structure, vibration and energy here is from DFT or beyond. ", "energies": "Final energies are single points by PySCF, in the def2-TZVPD basis with density fitting, in SMD's continuum of water at 25 °C, with SMD18's radii for Br and I and at least 2 Å for each metal. Elements past Kr have def2's scalar-relativistic core potentials, and there is no other relativity, no spin–orbit coupling and no counterpoise correction. The second continuum is C-PCM, with 1.2 times the van der Waals radii (1.32 Å for H, and at least 2.4 Å for metals) and no surface tensions. The values in a vacuum are on the same structures. There most ions with two or more negative charges don't bind their last electrons, which only the basis holds in. CCSD(T) is a composite estimate of its basis limit in a vacuum, with ωB97M-V's solvation energy added: Hartree–Fock in quadruple zeta, MP2's correlation extrapolated from triple and quadruple zeta (both by PySCF), and Psi4's DLPNO-CCSD(T) less its local MP2 in triple zeta, with its normal cut-offs, but for a tight one on pairs and looser ones on triples. The bases are jun-cc-pV(n+d)Z for H, B to F and Al to Cl, cc-pwCVnZ for the d block, and aug-cc-pwCVnZ less its highest diffuse shell for the heavier p block, with core potentials from Cu on. The d block's outer cores and the heavier p block's d shells are correlated, and other cores are frozen. On 14 small reactions of ours, the local approximation was 0.014 eV (0.6% of their mean size) from canonical CCSD(T) on average, and at most 0.04 eV (3%), and bound every complex a little too weakly.", "charges_and_bond_orders": "Charges, Wiberg's bond orders (both in intrinsic atomic orbitals) and frontier levels are ωB97M-V's in SMD. Atoms are numbered by their lines in that point's own structure, and angles are in degrees.", "free_energies": "A free energy adds to each method's energy the zero-point and thermal terms of a rigid rotor and harmonic oscillator, with Grimme's free-rotor entropy for soft modes, at 1 mol/L. Each state is the lowest arrangement that was found for it, with no symmetry number or entropy of conformers, so values are for one bond. Changes of conformer and of hydrogen bonds, the moves of protons away from an intermediate's centre or within the reactants' and products' complexes, and a metal's uptake of water are all taken to be fast.", "barriers_and_rates": "The barrier is the largest rise in free energy along the path, from the separate reactants, their complex, or any intermediate that is reached before that rise's top. B3LYP-D4, with estimated thermal terms, judges which minima off the path are so reached. But where such a minimum seemed deep enough to raise the barrier, and its way in lay within about 30 kJ/mol of that top, ωB97M-V at 25 °C settles it for all methods. Every method's barrier is along the path that is lowest by ωB97M-V, which needn't be its own lowest. Rates are Eyring's, with no tunnelling or recrossing. The continuum is that of pure water at 25 °C at every temperature, which is a rough stand-in for a hot or concentrated bath, and its own entropy is counted in the energy. Bringing molecules together costs a gas's entropy here, so a barrier from the separate reactants probably grows too fast with temperature, by roughly 15 kJ/mol in 100 K, and these rates give no reliable activation energy."}, "known_errors": "These calculations missed their check against measurements, in every method. On 31 measured rates of molecules in water, ωB97M-V's barriers are 13 kJ/mol (17%) off on average, which is over a hundredfold in rate. It orders 49 of 53 clearly different pairs of molecules' rates rightly, but its differences are about as far off as the measured ones are large. Against 19 etch rates of Si, Ge and their compounds, each taken as one site's barrier, it's 27 kJ/mol (30%) off, and orders only 16 of 21 clear pairs rightly, so it doesn't predict selectivities. Its 22 activation energies are 30 kJ/mol (51%) too low on average. No molecule tested an oxidation, fluoride's attack on Si, or any bond of Si or Ge but Si–O, and nothing tested HfO₂, ZrO₂, a low-k film or any III–V compound but AlN. For Si–O bonds, ωB97M-V's barriers are 13 kJ/mol (19%) too high on average for four methylsiloxanes with H₃O⁺ and OH⁻, but 30 (30%) too low against six etch rates of silica. In our own tests, three new searches in place of the one, with an earlier and less thorough way of following them up, moved 102 barriers by 4 kJ/mol (6%) on average, 13 of them by over 10, and by at most 26. Converging and vibrating the structures again in a triple-zeta basis on every atom moved 21 smaller cases' barriers by 1.2 kJ/mol (1.4%) on average, and by at most 4. The forces leave out the grid's response. Adding it, on a finer grid, moved 34 structures' free energies by 0.3 kJ/mol on average (0.4% of a typical barrier), and by at most 3.", "separate_reactants": {"about": "The zero of every level is the cluster alone at 1 mol/L, and the etchant together with its waters at 13.8 mol/L, which is pure water's 55.3 shared among such clusters, each in the continuum.", "cluster": {"centre": "Si2", "centre's_charge": 1.9, "centre's_neighbours": [{"atoms": "Si2–O7", "group": "O(Si), which leaves", "length_ang": 1.636, "bond_order": 0.7, "charge": -1.02, "hydrogen_bonds_accepted": 0}, {"atoms": "Si2–N1", "group": "NH₂", "length_ang": 1.692, "bond_order": 0.84, "charge": -1.06, "hydrogen_bonds_accepted": 0, "angle_from_the_leaving_atom": 115}, {"atoms": "Si2–O3", "group": "O(Si)", "length_ang": 1.628, "bond_order": 0.72, "charge": -1.01, "hydrogen_bonds_accepted": 0, "angle_from_the_leaving_atom": 108}, {"atoms": "Si2–O5", "group": "O(Si)", "length_ang": 1.629, "bond_order": 0.72, "charge": -1.01, "hydrogen_bonds_accepted": 0, "angle_from_the_leaving_atom": 108}], "highest_filled_eV": -10.132, "lowest_empty_eV": 0.751}, "etchant_with_its_waters": {"molecules": "4 H₂O", "highest_filled_eV": -11.552}}, "mechanism": "associative: the centre takes a new group, and the bond breaks afterwards", "lowest_path_found": [{"point": "the reactants' complex", "molecules": "Si₄H₁₁NO₃ + 4 H₂O", "free_energy_at_25_C_kJ_per_mol": {"ωB97M-V": 23.8, "PBE0-D3(BJ)": 19.4, "r²SCAN-D4": 20.7, "LC-ωPBE-D3(BJ)": 23.3, "ωB97M-V in C-PCM": 29.8}, "energy_without_thermal_terms_by_ωB97M-V_kJ_per_mol": -28.3, "centre": "Si2", "centre's_charge": 1.9, "centre's_neighbours": [{"atoms": "Si2–O7", "group": "O(Si), which leaves", "length_ang": 1.626, "bond_order": 0.73, "charge": -1.01, "hydrogen_bonds_accepted": 0}, {"atoms": "Si2–N1", "group": "NH₂", "length_ang": 1.711, "bond_order": 0.79, "charge": -1.02, "hydrogen_bonds_accepted": 1, "angle_from_the_leaving_atom": 114}, {"atoms": "Si2–O3", "group": "O(Si)", "length_ang": 1.638, "bond_order": 0.71, "charge": -1.0, "hydrogen_bonds_accepted": 1, "angle_from_the_leaving_atom": 108}, {"atoms": "Si2–O5", "group": "O(Si)", "length_ang": 1.618, "bond_order": 0.74, "charge": -1.01, "hydrogen_bonds_accepted": 0, "angle_from_the_leaving_atom": 110}]}, {"point": "saddle 1", "what": "Between the two ends of its descents, Si2–O9 forms, H24 moves from O9 to O12, H26 moves from O10 to N1 and H31 moves from O12 to O10.", "unstable_mode_per_cm": "676i", "that_mode_mostly_changes": ["O10–H31", "O12–H31"], "free_energy_at_25_C_kJ_per_mol": {"ωB97M-V": 83.4, "PBE0-D3(BJ)": 74.9, "r²SCAN-D4": 64.3, "LC-ωPBE-D3(BJ)": 79.4, "ωB97M-V in C-PCM": 91.4}, "energy_without_thermal_terms_by_ωB97M-V_kJ_per_mol": 18.7, "centre": "Si2", "centre's_charge": 1.81, "centre's_neighbours": [{"atoms": "Si2–O7", "group": "O(Si), which leaves", "length_ang": 1.76, "bond_order": 0.55, "charge": -1.03, "hydrogen_bonds_accepted": 0}, {"atoms": "Si2–N1", "group": "NH₂", "length_ang": 1.757, "bond_order": 0.73, "charge": -0.99, "hydrogen_bonds_accepted": 1, "angle_from_the_leaving_atom": 91}, {"atoms": "Si2–O3", "group": "O(Si)", "length_ang": 1.682, "bond_order": 0.67, "charge": -1.02, "hydrogen_bonds_accepted": 0, "angle_from_the_leaving_atom": 92}, {"atoms": "Si2–O5", "group": "O(Si)", "length_ang": 1.705, "bond_order": 0.61, "charge": -1.0, "hydrogen_bonds_accepted": 1, "angle_from_the_leaving_atom": 90}, {"atoms": "Si2–O9", "group": "OH", "length_ang": 1.82, "bond_order": 0.49, "charge": -0.85, "hydrogen_bonds_accepted": 1, "angle_from_the_leaving_atom": 177}], "other_changing_bonds": [{"atoms": "N1–H26", "length_ang": 1.711, "bond_order": 0.15}, {"atoms": "O9–H24", "length_ang": 1.455, "bond_order": 0.24}, {"atoms": "O10–H26", "length_ang": 1.021, "bond_order": 0.68}, {"atoms": "O10–H31", "length_ang": 1.253, "bond_order": 0.39}, {"atoms": "O12–H24", "length_ang": 1.057, "bond_order": 0.6}, {"atoms": "O12–H31", "length_ang": 1.176, "bond_order": 0.46}]}, {"point": "intermediate 1", "what": "an adduct", "molecules": "Si₄H₁₃NO₄ + 3 H₂O", "free_energy_at_25_C_kJ_per_mol": {"ωB97M-V": -8.3, "PBE0-D3(BJ)": -5.8, "r²SCAN-D4": -12.9, "LC-ωPBE-D3(BJ)": -8.3, "ωB97M-V in C-PCM": -1.7}, "energy_without_thermal_terms_by_ωB97M-V_kJ_per_mol": -77.0, "centre": "Si2", "centre's_charge": 1.84, "centre's_neighbours": [{"atoms": "Si2–O7", "group": "O(Si), which leaves", "length_ang": 1.687, "bond_order": 0.64, "charge": -1.01, "hydrogen_bonds_accepted": 1}, {"atoms": "Si2–N1", "group": "NH₃", "length_ang": 2.005, "bond_order": 0.41, "charge": -0.75, "hydrogen_bonds_accepted": 0, "angle_from_the_leaving_atom": 86}, {"atoms": "Si2–O3", "group": "O(Si)", "length_ang": 1.67, "bond_order": 0.67, "charge": -1.02, "hydrogen_bonds_accepted": 0, "angle_from_the_leaving_atom": 118}, {"atoms": "Si2–O5", "group": "O(Si)", "length_ang": 1.731, "bond_order": 0.56, "charge": -1.02, "hydrogen_bonds_accepted": 0, "angle_from_the_leaving_atom": 93}, {"atoms": "Si2–O10", "group": "OH", "length_ang": 1.652, "bond_order": 0.76, "charge": -0.92, "hydrogen_bonds_accepted": 0, "angle_from_the_leaving_atom": 120}]}, {"point": "saddle 2", "what": "Between the two ends of its descents, Si2–O7 breaks and H28 moves from O11 to O7.", "unstable_mode_per_cm": "117i", "that_mode_mostly_changes": ["Si2–O7", "O7–H28"], "free_energy_at_25_C_kJ_per_mol": {"ωB97M-V": 71.0, "PBE0-D3(BJ)": 68.0, "r²SCAN-D4": 60.5, "LC-ωPBE-D3(BJ)": 70.4, "ωB97M-V in C-PCM": 73.9}, "energy_without_thermal_terms_by_ωB97M-V_kJ_per_mol": 9.3, "centre": "Si2", "centre's_charge": 1.91, "centre's_neighbours": [{"atoms": "Si2–O7", "group": "O(Si), which leaves", "length_ang": 2.658, "bond_order": 0.1, "charge": -1.05, "hydrogen_bonds_accepted": 2}, {"atoms": "Si2–N1", "group": "NH₃", "length_ang": 1.827, "bond_order": 0.55, "charge": -0.8, "hydrogen_bonds_accepted": 0, "angle_from_the_leaving_atom": 164}, {"atoms": "Si2–O3", "group": "O(Si)", "length_ang": 1.612, "bond_order": 0.76, "charge": -1.0, "hydrogen_bonds_accepted": 0, "angle_from_the_leaving_atom": 80}, {"atoms": "Si2–O5", "group": "O(Si)", "length_ang": 1.61, "bond_order": 0.76, "charge": -1.0, "hydrogen_bonds_accepted": 0, "angle_from_the_leaving_atom": 90}, {"atoms": "Si2–O11", "group": "OH", "length_ang": 1.62, "bond_order": 0.81, "charge": -0.92, "hydrogen_bonds_accepted": 0, "angle_from_the_leaving_atom": 68}], "other_changing_bonds": [{"atoms": "O7–H28", "length_ang": 1.714, "bond_order": 0.1}]}, {"point": "the products' complex", "molecules": "Si₃H₁₁NO₄ + SiH₄O + 2 H₂O", "free_energy_at_25_C_kJ_per_mol": {"ωB97M-V": 4.5, "PBE0-D3(BJ)": 5.7, "r²SCAN-D4": -2.2, "LC-ωPBE-D3(BJ)": 3.8, "ωB97M-V in C-PCM": 12.9}, "energy_without_thermal_terms_by_ωB97M-V_kJ_per_mol": -67.1, "centre": "Si2", "centre's_charge": 1.85, "centre's_neighbours": [{"atoms": "Si2–O7", "group": "OH(Si), which leaves", "length_ang": 3.726, "bond_order": 0, "charge": -0.94, "hydrogen_bonds_accepted": 0}, {"atoms": "Si2–N1", "group": "NH₃", "length_ang": 2.015, "bond_order": 0.41, "charge": -0.76, "hydrogen_bonds_accepted": 0}, {"atoms": "Si2–O3", "group": "O(Si)", "length_ang": 1.664, "bond_order": 0.67, "charge": -1.02, "hydrogen_bonds_accepted": 0}, {"atoms": "Si2–O5", "group": "O(Si)", "length_ang": 1.74, "bond_order": 0.56, "charge": -1.01, "hydrogen_bonds_accepted": 1}, {"atoms": "Si2–O10", "group": "OH", "length_ang": 1.668, "bond_order": 0.7, "charge": -0.89, "hydrogen_bonds_accepted": 1}, {"atoms": "Si2–O12", "group": "OH", "length_ang": 1.669, "bond_order": 0.72, "charge": -0.89, "hydrogen_bonds_accepted": 0}]}], "barrier": {"at_25_C_kJ_per_mol": {"ωB97M-V": 83.4, "PBE0-D3(BJ)": 74.9, "r²SCAN-D4": 73.4, "LC-ωPBE-D3(BJ)": 79.4, "ωB97M-V in C-PCM": 91.4}, "range_over_the_methods_kJ_per_mol": 18.0, "that_range_as_percent_of_ωB97M-V's_barrier": 22, "by_ωB97M-V_it_runs": "from the separate reactants to saddle 1", "its_parts_by_ωB97M-V_kJ_per_mol": {"energy_in_a_vacuum": 18.6, "the_continuum": 0.1, "zero_point_energy": 6.3, "thermal_enthalpy": -9.2, "minus_T_times_entropy": 67.6}, "the_same_rise_by_the_structures'_B3LYP-D4_kJ_per_mol": 89.8}, "rates": [{"celsius": 25, "barrier_by_ωB97M-V_kJ_per_mol": 83.4, "log10_of_the_rate_per_second_in_pure_water": {"ωB97M-V": -1.8, "PBE0-D3(BJ)": -0.3, "r²SCAN-D4": -0.1, "LC-ωPBE-D3(BJ)": -1.1, "ωB97M-V in C-PCM": -3.2}}, {"celsius": 80, "barrier_by_ωB97M-V_kJ_per_mol": 95.4, "log10_of_the_rate_per_second_in_pure_water": {"ωB97M-V": -1.2, "PBE0-D3(BJ)": 0.0, "r²SCAN-D4": 1.6, "LC-ωPBE-D3(BJ)": -0.7, "ωB97M-V in C-PCM": -2.4}}, {"celsius": 160, "barrier_by_ωB97M-V_kJ_per_mol": 112.9, "log10_of_the_rate_per_second_in_pure_water": {"ωB97M-V": -0.7, "PBE0-D3(BJ)": 0.4, "r²SCAN-D4": 1.6, "LC-ωPBE-D3(BJ)": -0.2, "ωB97M-V in C-PCM": -1.6}}], "another_path": {"mechanism": "associative: the centre takes a new group, and the bond breaks afterwards", "points": ["the reactants' complex", {"point": "saddle 3", "what": "Between the two ends of its descents, Si2–O11 forms.", "unstable_mode_per_cm": "95i", "that_mode_mostly_changes": ["Si2–O11"], "free_energy_at_25_C_kJ_per_mol": {"ωB97M-V": 48.1, "PBE0-D3(BJ)": 50.8, "r²SCAN-D4": 46.6, "LC-ωPBE-D3(BJ)": 49.9, "ωB97M-V in C-PCM": 51.1}, "energy_without_thermal_terms_by_ωB97M-V_kJ_per_mol": -7.3, "centre": "Si2", "centre's_charge": 1.84, "centre's_neighbours": [{"atoms": "Si2–O7", "group": "O(Si), which leaves", "length_ang": 1.648, "bond_order": 0.69, "charge": -1.01, "hydrogen_bonds_accepted": 0}, {"atoms": "Si2–N1", "group": "NH₂", "length_ang": 1.723, "bond_order": 0.78, "charge": -1.0, "hydrogen_bonds_accepted": 1, "angle_from_the_leaving_atom": 118}, {"atoms": "Si2–O3", "group": "O(Si)", "length_ang": 1.647, "bond_order": 0.7, "charge": -1.01, "hydrogen_bonds_accepted": 0, "angle_from_the_leaving_atom": 113}, {"atoms": "Si2–O5", "group": "O(Si)", "length_ang": 1.682, "bond_order": 0.62, "charge": -1.02, "hydrogen_bonds_accepted": 0, "angle_from_the_leaving_atom": 99}, {"atoms": "Si2–O11", "group": "OH₂", "length_ang": 2.266, "bond_order": 0.22, "charge": -0.75, "hydrogen_bonds_accepted": 0, "angle_from_the_leaving_atom": 81}]}, {"point": "intermediate 2", "what": "an adduct", "molecules": "Si₄H₁₃NO₄ + 3 H₂O", "free_energy_at_25_C_kJ_per_mol": {"ωB97M-V": 46.3, "PBE0-D3(BJ)": 47.6, "r²SCAN-D4": 42.7, "LC-ωPBE-D3(BJ)": 46.2, "ωB97M-V in C-PCM": 51.0}, "energy_without_thermal_terms_by_ωB97M-V_kJ_per_mol": -12.8, "centre": "Si2", "centre's_charge": 1.83, "centre's_neighbours": [{"atoms": "Si2–O7", "group": "O(Si), which leaves", "length_ang": 1.715, "bond_order": 0.59, "charge": -1.03, "hydrogen_bonds_accepted": 0}, {"atoms": "Si2–N1", "group": "NH₂", "length_ang": 1.73, "bond_order": 0.77, "charge": -1.0, "hydrogen_bonds_accepted": 1, "angle_from_the_leaving_atom": 95}, {"atoms": "Si2–O3", "group": "O(Si)", "length_ang": 1.659, "bond_order": 0.68, "charge": -1.01, "hydrogen_bonds_accepted": 0, "angle_from_the_leaving_atom": 96}, {"atoms": "Si2–O5", "group": "O(Si)", "length_ang": 1.65, "bond_order": 0.68, "charge": -1.0, "hydrogen_bonds_accepted": 0, "angle_from_the_leaving_atom": 95}, {"atoms": "Si2–O9", "group": "OH₂", "length_ang": 2.056, "bond_order": 0.31, "charge": -0.72, "hydrogen_bonds_accepted": 0, "angle_from_the_leaving_atom": 177}], "imaginary_modes_counted_as_real_per_cm": ["17i"]}, {"point": "saddle 4", "what": "Between the two ends of its descents, H27 moves from O10 to O12 and H31 moves from O12 to O11.", "unstable_mode_per_cm": "452i", "that_mode_mostly_changes": ["O10–H27", "O12–H27"], "free_energy_at_25_C_kJ_per_mol": {"ωB97M-V": 84.0, "PBE0-D3(BJ)": 77.9, "r²SCAN-D4": 67.6, "LC-ωPBE-D3(BJ)": 81.6, "ωB97M-V in C-PCM": 90.1}, "energy_without_thermal_terms_by_ωB97M-V_kJ_per_mol": 20.6, "centre": "Si2", "centre's_charge": 1.82, "centre's_neighbours": [{"atoms": "Si2–O7", "group": "O(Si), which leaves", "length_ang": 1.765, "bond_order": 0.53, "charge": -1.02, "hydrogen_bonds_accepted": 1}, {"atoms": "Si2–N1", "group": "NH₂", "length_ang": 1.743, "bond_order": 0.76, "charge": -1.0, "hydrogen_bonds_accepted": 1, "angle_from_the_leaving_atom": 90}, {"atoms": "Si2–O3", "group": "O(Si)", "length_ang": 1.679, "bond_order": 0.65, "charge": -1.01, "hydrogen_bonds_accepted": 0, "angle_from_the_leaving_atom": 91}, {"atoms": "Si2–O5", "group": "O(Si)", "length_ang": 1.754, "bond_order": 0.55, "charge": -1.03, "hydrogen_bonds_accepted": 0, "angle_from_the_leaving_atom": 174}, {"atoms": "Si2–O10", "group": "OH", "length_ang": 1.749, "bond_order": 0.56, "charge": -0.76, "hydrogen_bonds_accepted": 1, "angle_from_the_leaving_atom": 87}], "other_changing_bonds": [{"atoms": "O10–H27", "length_ang": 1.231, "bond_order": 0.39}, {"atoms": "O11–H31", "length_ang": 1.574, "bond_order": 0.17}, {"atoms": "O12–H27", "length_ang": 1.182, "bond_order": 0.44}, {"atoms": "O12–H31", "length_ang": 1.024, "bond_order": 0.66}]}, {"point": "intermediate 3", "what": "an adduct", "molecules": "Si₄H₁₂NO₄⁻ + H₃O⁺ + 2 H₂O", "free_energy_at_25_C_kJ_per_mol": {"ωB97M-V": 81.8, "PBE0-D3(BJ)": 74.4, "r²SCAN-D4": 65.7, "LC-ωPBE-D3(BJ)": 79.7, "ωB97M-V in C-PCM": 85.9}, "energy_without_thermal_terms_by_ωB97M-V_kJ_per_mol": 11.2, "centre": "Si2", "centre's_charge": 1.81, "centre's_neighbours": [{"atoms": "Si2–O7", "group": "O(Si), which leaves", "length_ang": 1.68, "bond_order": 0.64, "charge": -1.01, "hydrogen_bonds_accepted": 0}, {"atoms": "Si2–N1", "group": "NH₂", "length_ang": 1.753, "bond_order": 0.73, "charge": -1.0, "hydrogen_bonds_accepted": 1, "angle_from_the_leaving_atom": 122}, {"atoms": "Si2–O3", "group": "O(Si)", "length_ang": 1.823, "bond_order": 0.47, "charge": -0.97, "hydrogen_bonds_accepted": 1, "angle_from_the_leaving_atom": 88}, {"atoms": "Si2–O5", "group": "O(Si)", "length_ang": 1.757, "bond_order": 0.55, "charge": -1.02, "hydrogen_bonds_accepted": 0, "angle_from_the_leaving_atom": 91}, {"atoms": "Si2–O10", "group": "OH", "length_ang": 1.7, "bond_order": 0.67, "charge": -0.87, "hydrogen_bonds_accepted": 1, "angle_from_the_leaving_atom": 117}]}, {"point": "saddle 5", "what": "Between the two ends of its descents, Si2–O7 breaks and H28 moves from O11 to O7.", "unstable_mode_per_cm": "449i", "that_mode_mostly_changes": ["O7–H28", "O11–H28"], "free_energy_at_25_C_kJ_per_mol": {"ωB97M-V": 70.7, "PBE0-D3(BJ)": 66.0, "r²SCAN-D4": 57.0, "LC-ωPBE-D3(BJ)": 68.2, "ωB97M-V in C-PCM": 79.6}, "energy_without_thermal_terms_by_ωB97M-V_kJ_per_mol": 12.8, "note": "By ωB97M-V, with the thermal terms, it lies under a neighbouring minimum, and so is no barrier from that side.", "centre": "Si2", "centre's_charge": 1.82, "centre's_neighbours": [{"atoms": "Si2–O7", "group": "O(Si), which leaves", "length_ang": 1.913, "bond_order": 0.4, "charge": -0.93, "hydrogen_bonds_accepted": 1}, {"atoms": "Si2–N1", "group": "NH₂", "length_ang": 1.745, "bond_order": 0.74, "charge": -1.0, "hydrogen_bonds_accepted": 1, "angle_from_the_leaving_atom": 87}, {"atoms": "Si2–O3", "group": "O(Si)", "length_ang": 1.732, "bond_order": 0.57, "charge": -1.03, "hydrogen_bonds_accepted": 0, "angle_from_the_leaving_atom": 179}, {"atoms": "Si2–O5", "group": "O(Si)", "length_ang": 1.677, "bond_order": 0.64, "charge": -1.0, "hydrogen_bonds_accepted": 0, "angle_from_the_leaving_atom": 85}, {"atoms": "Si2–O10", "group": "OH", "length_ang": 1.679, "bond_order": 0.7, "charge": -0.9, "hydrogen_bonds_accepted": 0, "angle_from_the_leaving_atom": 88}], "other_changing_bonds": [{"atoms": "O7–H28", "length_ang": 1.255, "bond_order": 0.37}, {"atoms": "O11–H28", "length_ang": 1.166, "bond_order": 0.46}]}, "the products' complex"], "barrier_at_25_C_kJ_per_mol": {"ωB97M-V": 84.0, "PBE0-D3(BJ)": 77.9, "r²SCAN-D4": 67.6, "LC-ωPBE-D3(BJ)": 81.6, "ωB97M-V in C-PCM": 90.1}}, "net_reaction": {"about": "That bond's reaction with the neutral reagent, between separate molecules in the continuum with no explicit water, each at 1 mol/L but for water, which is pure. Against eight measured equilibria, ωB97M-V's net reactions are 28 kJ/mol (109%) too favourable for the four in which HF replaces a borate's OH, and 6 (47%) off on average for the rest.", "smiles": "N[Si](O[SiH3])(O[SiH3])O[SiH3] + O >> N[Si](O)(O[SiH3])O[SiH3] + O[SiH3]", "free_energy_at_25_C_kJ_per_mol": {"ωB97M-V": 5.1, "PBE0-D3(BJ)": 6.7, "r²SCAN-D4": 4.0, "LC-ωPBE-D3(BJ)": 9.1, "CCSD(T)": 6.8, "ωB97M-V in C-PCM": 4.9}, "energy_without_thermal_terms_by_ωB97M-V_kJ_per_mol": 19.2}, "other_saddles_or_held_points": {"about": "These are the structures' own B3LYP-D4 energies, with no thermal terms, above the reactants' complex. None is on the paths above.", "list": [{"between": ["intermediate 1", "an adduct"], "is_a_saddle": true, "energy_kJ_per_mol": 12.6, "changing_bonds_ang": ["Si–O 2.52"]}, {"between": ["the products' complex", "an adduct"], "is_a_saddle": true, "energy_kJ_per_mol": 29.7, "changing_bonds_ang": ["Si–O 2.35"]}, {"between": ["an adduct", "an adduct"], "is_a_saddle": true, "energy_kJ_per_mol": 43.0, "changing_bonds_ang": ["O–H 1.33", "O–H 1.11"]}, {"between": ["an adduct", "an adduct"], "is_a_saddle": true, "energy_kJ_per_mol": 43.7, "changing_bonds_ang": ["O–H 1.50", "O–H 1.04", "O–H 1.16", "O–H 1.04", "O–H 1.27", "O–H 1.50"]}, {"between": ["an adduct", "an adduct"], "is_a_saddle": true, "energy_kJ_per_mol": 45.2, "changing_bonds_ang": ["O–H 1.49", "O–H 1.04", "O–H 1.18", "O–H 1.25", "O–H 1.04", "O–H 1.49"]}, {"between": ["an adduct", "an adduct"], "is_a_saddle": true, "energy_kJ_per_mol": 48.8, "changing_bonds_ang": ["O–H 1.21", "O–H 1.05", "O–H 1.22", "O–H 1.47"]}, {"between": ["intermediate 3", "an adduct"], "is_a_saddle": true, "energy_kJ_per_mol": 51.5, "changing_bonds_ang": ["O–H 1.24", "O–H 1.19"]}, {"between": ["the reactants' complex", "intermediate 3"], "is_a_saddle": true, "energy_kJ_per_mol": 65.6, "changing_bonds_ang": ["O–H 1.21", "O–H 1.05", "O–H 1.21", "O–H 1.47"]}]}, "starts_in_the_search": 9601, "series": ["Si(OSiH₃)₂R–OSiH₃, in which what changes is the group R on the centre", "Si(OSiH₃)₂(NH₂)–OSiH₃ with each etchant"], "structures_ang": {"the separate cluster": ["N -1.859 1.990 -0.010", "Si -0.806 0.667 -0.055", "O -1.361 -0.461 0.980", "Si -1.011 -1.556 2.158", "O -0.791 0.082 -1.576", "Si 0.101 -0.575 -2.793", "O 0.738 1.011 0.362", "Si 2.289 0.527 0.618", "H -1.778 2.722 -0.713", "H -2.137 2.381 0.888", "H 0.381 -1.358 2.633", "H -1.159 -2.925 1.611", "H -1.956 -1.360 3.281", "H -0.279 0.084 -4.063", "H 1.546 -0.365 -2.529", "H -0.181 -2.028 -2.878", "H 2.664 0.830 2.019", "H 2.416 -0.931 0.375", "H 3.183 1.264 -0.306"], "the reactants' complex": ["N -1.887 -1.145 0.505", "Si -0.509 -0.946 -0.491", "O -0.756 0.383 -1.416", "Si -1.016 0.791 -3.005", "O 0.768 -0.710 0.474", "Si 2.335 -1.004 0.886", "O -0.225 -2.204 -1.481", "Si 0.766 -3.039 -2.501", "O -0.731 2.694 0.399", "O 1.706 2.830 1.660", "O -1.915 1.044 2.289", "O 0.568 1.144 3.631", "H -1.869 -1.945 1.140", "H -2.791 -1.133 0.028", "H -2.434 0.545 -3.353", "H -0.694 2.228 -3.142", "H -0.136 -0.024 -3.876", "H 2.389 -1.419 2.305", "H 3.125 0.233 0.688", "H 2.874 -2.084 0.024", "H 1.918 -2.193 -2.893", "H -0.014 -3.416 -3.702", "H 1.251 -4.258 -1.812", "H -0.682 2.027 -0.310", "H -1.231 2.229 1.110", "H 2.370 2.380 1.116", "H 0.873 2.802 1.124", "H -1.986 0.249 1.694", "H -2.792 1.166 2.682", "H -0.326 1.064 3.238", "H 1.051 1.710 2.990"], "saddle 1": ["N 0.481 -1.205 1.536", "Si 0.677 0.180 0.473", "O 1.932 1.279 0.682", "Si 3.493 1.252 0.167", "O -0.484 0.485 -0.737", "Si -1.284 1.874 -1.133", "O 1.615 -0.786 -0.660", "Si 1.555 -0.963 -2.277", "O -0.353 1.195 1.578", "O -2.130 -1.925 1.355", "O -2.275 -1.589 -1.313", "O -2.610 0.292 2.196", "H 1.131 -1.974 1.387", "H 0.412 -1.004 2.534", "H 3.606 1.318 -1.311", "H 4.225 0.058 0.658", "H 4.144 2.462 0.732", "H -2.534 2.033 -0.350", "H -0.422 3.064 -0.941", "H -1.644 1.763 -2.568", "H 0.396 -1.788 -2.713", "H 1.491 0.331 -3.009", "H 2.794 -1.664 -2.710", "H -1.679 0.738 1.967", "H 0.128 1.575 2.326", "H -1.118 -1.797 1.400", "H -2.313 -1.927 0.377", "H -1.911 -2.300 -1.862", "H -1.552 -0.927 -1.240", "H -3.285 0.752 1.669", "H -2.485 -0.802 1.784"], "intermediate 1": ["N -0.227 -0.995 1.606", "Si 0.206 -0.587 -0.309", "O 0.363 -2.242 -0.462", "Si 0.713 -3.175 -1.776", "O 0.492 -0.313 -1.994", "Si 1.487 0.613 -2.894", "O -1.350 0.060 -0.385", "Si -2.260 0.340 -1.746", "O -2.037 1.984 1.552", "O 1.467 0.367 0.169", "O -0.293 1.943 3.661", "O 2.051 0.869 2.780", "H -0.440 -0.172 2.177", "H -1.044 -1.608 1.655", "H -0.340 -3.084 -2.817", "H 2.027 -2.832 -2.371", "H 0.771 -4.575 -1.287", "H 1.132 0.412 -4.322", "H 1.344 2.060 -2.580", "H 2.914 0.239 -2.713", "H -2.367 -0.874 -2.585", "H -3.610 0.706 -1.251", "H -1.735 1.470 -2.548", "H -1.797 1.304 0.885", "H -1.972 2.828 1.080", "H 1.670 0.519 1.124", "H 0.538 -1.489 2.074", "H -0.945 1.963 2.915", "H -0.724 1.434 4.363", "H 1.231 1.287 3.148", "H 2.737 1.549 2.848"], "saddle 2": ["N -1.942 -1.506 -1.220", "Si -0.402 -0.599 -0.841", "O -0.236 -0.962 0.721", "Si 0.811 -0.826 2.001", "O 0.718 -1.273 -1.780", "Si 1.929 -2.361 -2.056", "O 1.344 1.268 -0.110", "Si 2.856 1.349 -0.643", "O -3.760 -0.161 0.405", "O -0.027 2.862 1.424", "O -0.864 0.887 -1.293", "O -2.319 1.507 2.022", "H -1.887 -2.507 -0.999", "H -2.221 -1.433 -2.206", "H 2.208 -1.051 1.576", "H 0.662 0.467 2.693", "H 0.416 -1.911 2.934", "H 2.936 -1.723 -2.931", "H 2.540 -2.768 -0.770", "H 1.350 -3.545 -2.733", "H 3.545 0.020 -0.641", "H 2.958 1.850 -2.052", "H 3.717 2.258 0.180", "H -3.234 0.452 0.979", "H -2.721 -1.095 -0.640", "H -0.214 3.639 0.877", "H 0.558 2.270 0.848", "H -0.096 1.462 -1.021", "H -2.878 2.150 2.483", "H -4.245 -0.729 1.022", "H -1.499 2.009 1.771"], "the products' complex": ["N -2.255 0.180 1.732", "Si -0.719 -0.691 0.763", "O 0.232 0.387 1.601", "Si 1.848 0.555 1.865", "O 0.621 -1.423 -0.072", "Si 1.154 -2.975 -0.151", "O -1.637 2.538 -0.855", "Si -0.257 3.374 -0.507", "O 1.855 -0.010 -2.105", "O -1.479 -0.132 -0.613", "O -0.604 -0.644 -3.141", "O -1.140 -2.151 1.453", "H -3.170 -0.201 1.472", "H -2.173 0.102 2.750", "H 2.451 -0.715 2.338", "H 2.555 1.005 0.643", "H 2.009 1.586 2.918", "H 0.133 -3.887 -0.727", "H 1.570 -3.495 1.175", "H 2.339 -2.978 -1.046", "H -0.016 3.466 0.956", "H -0.441 4.740 -1.052", "H 0.932 2.742 -1.135", "H -1.615 1.547 -0.778", "H 1.890 0.938 -1.904", "H -2.290 1.182 1.524", "H -1.122 -0.416 -1.492", "H 1.487 -0.426 -1.291", "H 0.337 -0.410 -2.950", "H -0.582 -1.579 -3.397", "H -1.915 -2.210 2.027"], "saddle 3": ["N -0.938 1.663 -0.191", "Si 0.177 0.363 -0.382", "O 1.756 0.640 -0.757", "Si 2.673 0.334 -2.091", "O -0.357 -0.254 -1.853", "Si -1.303 -0.231 -3.177", "O -0.042 -0.980 0.548", "Si -0.790 -2.424 0.293", "O -3.005 0.745 1.499", "O 3.221 -0.193 2.135", "O 0.893 1.198 1.599", "O -1.049 0.490 3.412", "H -0.666 2.449 0.395", "H -1.390 2.004 -1.038", "H 4.048 0.794 -1.788", "H 2.159 1.071 -3.271", "H 2.698 -1.118 -2.397", "H -0.461 -0.342 -4.395", "H -2.251 -1.373 -3.145", "H -2.081 1.035 -3.244", "H -0.758 -3.163 1.576", "H -2.201 -2.224 -0.121", "H -0.087 -3.218 -0.744", "H -2.332 1.034 0.825", "H -3.359 -0.092 1.161", "H 3.080 -0.907 2.777", "H 3.460 -0.651 1.314", "H 0.244 0.968 2.309", "H 1.717 0.708 1.829", "H -1.829 0.546 2.805", "H -1.228 1.131 4.116"], "intermediate 2": ["N 0.407 -1.743 1.276", "Si 0.718 -0.375 0.264", "O 1.862 0.778 0.604", "Si 3.316 1.133 -0.081", "O -0.443 0.093 -0.810", "Si -1.770 0.855 -1.365", "O 1.660 -1.241 -0.878", "Si 1.418 -1.617 -2.449", "O -0.335 0.633 1.714", "O -2.216 -2.577 0.669", "O -0.156 3.313 1.378", "O -2.853 -0.263 1.983", "H 1.012 -2.549 1.131", "H 0.241 -1.600 2.270", "H 3.795 2.382 0.558", "H 3.190 1.362 -1.541", "H 4.311 0.060 0.161", "H -2.899 -0.103 -1.459", "H -2.165 1.977 -0.478", "H -1.481 1.393 -2.717", "H 1.341 -0.409 -3.312", "H 2.569 -2.438 -2.904", "H 0.173 -2.407 -2.646", "H -1.293 0.379 1.819", "H -0.297 1.618 1.599", "H -1.256 -2.344 0.805", "H -2.353 -2.520 -0.289", "H 0.684 3.482 0.922", "H -0.836 3.597 0.746", "H -3.567 0.238 1.561", "H -2.778 -1.107 1.469"], "saddle 4": ["N 0.091 -1.526 -0.721", "Si -0.142 -0.265 0.459", "O -0.010 -0.494 2.118", "Si -1.146 -0.863 3.249", "O -1.876 -0.517 0.524", "Si -3.200 -1.142 -0.169", "O 1.568 0.162 0.356", "Si 2.614 0.523 1.561", "O 0.110 -0.319 -3.264", "O -0.480 1.378 -0.036", "O 2.339 0.899 -2.165", "O 1.016 2.877 -1.192", "H -0.592 -2.278 -0.775", "H 1.031 -1.909 -0.802", "H -2.172 0.199 3.387", "H -1.814 -2.160 2.980", "H -0.422 -0.976 4.541", "H -3.683 -0.294 -1.294", "H -4.288 -1.240 0.838", "H -2.944 -2.506 -0.712", "H 2.118 1.603 2.453", "H 2.966 -0.656 2.394", "H 3.864 1.008 0.916", "H 0.209 -1.022 -3.924", "H 0.021 -0.792 -2.390", "H -1.419 1.579 -0.166", "H 0.264 2.170 -0.614", "H 1.647 0.468 -2.722", "H 2.197 0.489 -1.276", "H 0.524 3.391 -1.854", "H 1.606 2.211 -1.699"], "intermediate 3": ["N 0.041 -1.522 -0.693", "Si -0.210 -0.200 0.429", "O 1.563 0.202 0.288", "Si 2.652 0.238 1.522", "O -1.929 -0.524 0.586", "Si -3.281 -1.124 -0.070", "O 0.020 -0.392 2.083", "Si -1.011 -0.850 3.278", "O 0.508 -0.535 -3.234", "O -0.527 1.373 -0.132", "O 2.219 0.955 -2.010", "O 0.958 3.139 -1.515", "H -0.655 -2.265 -0.711", "H 0.971 -1.937 -0.693", "H 2.339 1.261 2.549", "H 2.827 -1.081 2.178", "H 3.953 0.609 0.901", "H -3.814 -0.237 -1.143", "H -4.327 -1.261 0.977", "H -3.051 -2.468 -0.674", "H -2.102 0.132 3.492", "H -1.599 -2.190 3.033", "H -0.201 -0.921 4.521", "H -0.238 -0.019 -3.577", "H 0.194 -0.915 -2.356", "H -1.477 1.547 -0.195", "H 0.339 2.574 -0.978", "H 1.596 0.409 -2.615", "H 2.010 0.596 -1.039", "H 0.419 3.516 -2.228", "H 1.815 1.891 -1.975"], "saddle 5": ["N 0.886 -1.450 -0.988", "Si 0.497 0.176 -0.485", "O 0.532 0.794 -2.103", "Si -0.498 1.587 -3.081", "O 1.694 1.214 0.065", "Si 2.641 2.331 -0.678", "O 0.471 -0.485 1.310", "Si 1.501 0.015 2.508", "O -3.368 -0.448 2.210", "O -1.103 0.640 -0.279", "O -1.306 -2.065 1.753", "O -1.393 -3.013 -0.701", "H 1.412 -2.029 -0.336", "H 1.272 -1.543 -1.925", "H -0.965 2.875 -2.501", "H 0.212 1.891 -4.351", "H -1.700 0.773 -3.414", "H 3.489 1.720 -1.732", "H 1.842 3.429 -1.275", "H 3.524 2.904 0.368", "H 1.319 1.440 2.868", "H 2.921 -0.250 2.181", "H 1.145 -0.802 3.699", "H -3.086 0.337 2.708", "H -3.735 -0.094 1.384", "H -1.477 0.473 0.597", "H -2.130 -2.661 -1.222", "H -0.427 -1.322 1.569", "H -2.107 -1.489 1.931", "H -0.602 -2.441 -0.937", "H -1.461 -2.504 0.858"]}, "run_times": ["search by a learned potential (OrbMol-v2) plus a model of solvation (31 atoms): 740 s on 32 vCPUs (AMD EPYC).", "convergence of saddles, with the descents to their ends, by B3LYP-D4 in C-PCM water, in PySCF, 12 runs (31 atoms): 451 to 1,000 s each on 16 vCPUs (AMD EPYC, Intel Xeon).", "relaxation of the lowest candidates by B3LYP-D4 in C-PCM water, in PySCF, 5 runs (31 atoms): 245 to 791 s each on 16 vCPUs (AMD EPYC).", "vibrations by B3LYP-D4 in C-PCM water, in PySCF, 10 runs (31 atoms): 638 to 954 s each on 32 vCPUs (AMD EPYC, Intel Xeon).", "def2-TZVPD single points in PySCF, in four functionals in SMD water, and in ωB97M-V also in C-PCM and a vacuum, 16 runs (31 atoms): 573 to 1,391 s each on 8 vCPUs (AMD EPYC, Intel Xeon).", "search by a learned potential (OrbMol-v2) plus a model of solvation, 3 runs (12 to 19 atoms): 152 to 287 s each on 16 vCPUs (AMD EPYC).", "relaxation of the lowest candidates by B3LYP-D4 in C-PCM water, in PySCF (19 atoms): 210 s on 8 vCPUs (AMD EPYC).", "vibrations by B3LYP-D4 in C-PCM water, in PySCF, 2 runs (16 to 19 atoms): 193 to 356 s each on 16 vCPUs (AMD EPYC, Intel Xeon).", "relaxation of the lowest candidates by B3LYP-D4 in C-PCM water, in PySCF, 4 runs (3 to 16 atoms): 17 to 259 s each on 4 vCPUs (AMD EPYC).", "vibrations by B3LYP-D4 in C-PCM water, in PySCF, 3 runs (3 to 12 atoms): 7 to 235 s each on 4 vCPUs (AMD EPYC, Intel Xeon).", "search by a learned potential (OrbMol-v2) plus a model of solvation, 2 runs (3 to 6 atoms): 10 to 18 s each on 4 vCPUs (AMD EPYC).", "def2-TZVPD single points in PySCF, in four functionals in SMD water, and in ωB97M-V also in C-PCM and a vacuum, 5 runs (3 to 19 atoms): 18 to 318 s each on 4 vCPUs (AMD EPYC)."]}